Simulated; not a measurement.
{"formula": "YFeAl", "space_group": "Amm2", "property": "plasma frequency and Fermi velocity", "method": {"name": "r²SCAN", "program": "The DFT code and BoltzTraP2 26.3.1", "known_error": "In our tests on 28 metals, its plasma frequencies missed the measured ones by 13% in the median and were mostly too high, most of all in the magnets Fe and FeSn, at 1.7 and 2.6 times the measured."}, "notes": ["BoltzTraP2 interpolated the bands from 560 irreducible k-points. The sums over the Fermi surface are at 300 K, without spin–orbit coupling. The plasma frequency is Drude's, unscreened. All electrons are taken to have one mean free path λ, which isn't calculated. Correlations that make electrons heavier are left out.", "These are the figures of the magnetic order that is given, and can change much with that order.", "The remaining notes are on the crystal's structure and ground state.", "r²SCAN puts the magnetic metals Cr, Fe and Co too low in energy beside many of their compounds, so one that has been made can seem unstable, most of all where that element is among its competing phases.", "r²SCAN can give a metal moments that are too large, or that the real one lacks, and can choose the wrong order."], "structure": {"cell": {"a": 8.663, "b": 5.484, "c": 9.451}, "sites": [["Y", "4c", 0.1842, 0, 0], ["Y", "4c", 0.3032, 0, 0.3321], ["Fe", "4c", 0.241, 0, 0.6722], ["Fe", "4d", 0, 0.2277, 0.7523], ["Al", "2a", 0, 0, 0.5044], ["Al", "2b", 0.5, 0, 0.8325], ["Al", "4e", 0.5, 0.2458, 0.5852]], "relaxed_in": "r²SCAN", "starting_structure": "a calculated one from the Alexandria database"}, "values": {"plasma_frequency_eV": 1.45, "rms_fermi_velocity_1e5_m_per_s": 1.61, "resistivity_times_mean_free_path_1e-16_ohm_m2": 40.4, "lowest_plasma_frequency_eV": 1.27, "highest_plasma_frequency_eV": 1.59, "resistivity_times_mean_free_path_along_best_axis_1e-16_ohm_m2": 33.5, "resistivity_times_mean_free_path_along_worst_axis_1e-16_ohm_m2": 47.1}, "ground_state": {"method": "r²SCAN", "program": "dft", "energy_above_hull_meV_per_atom": 32, "magnetic_order": "antiferromagnetic"}, "notes_on_the_results": {"notes": ["The plasma frequency is 1.59 eV along b, 1.48 along c and 1.27 along a, with a root mean square of 1.45. On their own k-mesh, these sums have 0.59 states per eV and atom at the Fermi level.", "The resistivity times λ is 33.5 × 10⁻¹⁶ Ω m² along b, 43.1 along c and 47.1 along a, with a harmonic mean of 40.4."]}, "run_times": {"this_property": ["r²SCAN single point with band energies, 8 runs (24 atoms, 243 k-points, spin-polarised): from 1.9 min (bands at 42 k-points) to 6.9 min (bands at 320 k-points) on 16 vCPUs (Intel Xeon), summing to 36 min.", "BoltzTraP2, band interpolation and Boltzmann transport, 4 runs (24 atoms, 24 bands): from 4 s (93 irreducible k-points) to 6 s (560 irreducible k-points) on 4 vCPUs (AMD EPYC), summing to 20 s.", "Together these used 9.7 vCPU-hours."]}}